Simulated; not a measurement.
{"formula": "Ca2NpMoO6", "space_group": "P2_1/c", "property": "relaxed structure and formation energy", "method": {"name": "r²SCAN+U (U = 1 eV on Np and 2.7 eV on Mo)", "program": "dft", "known_error": "On 18 oxides and halides of Np and Pu in our tests, each left out of the fit of its elements' energies, it missed measured formation enthalpies by 0.04 eV per atom on average, but, partly against estimated enthalpies, it put some halides 0.05 to 0.27 too low."}, "notes": ["A learned potential took the relaxation's first steps, and DFT finished it. No distortion of lower symmetry was looked for, except any that an order of spins or orbitals brings, so the crystal may be unstable against one.", "The values with spin–orbit coupling rest on a further run, with no atom moved and the spins started along c. All the others leave it out.", "The hull is built from a list of measured and predicted phases of these elements, in the same method. Most of those were relaxed by a learned potential and then loosely by DFT, which in a few left the potential's cell as it was.", "The energies of the metals with a U, and of O₂, F₂ and Cl₂, each have a shift that is fitted to measured formation enthalpies.", "A label such as O1 counts that element's sites, in the structure's order.", "The formation energy is relative to fcc Ca, Np's fitted energy, Mo's fitted energy and O₂'s fitted energy.", "Our list of phases has no other structure of this formula, so none was compared.", "The moments on neptunium are the spins alone, without the orbital moment, which opposes the spin and is usually as large or larger. The real moments on neptunium, and their order, may be quite different, or they may vanish.", "Neptunium has no stable isotope, so this crystal is radioactive.", "The formation energy isn't corrected for spin–orbit coupling.", "The gap in r²SCAN+U may be too narrow, but a U on Mo or W can also open a gap in a crystal that is really a metal.", "r²SCAN+U can choose the wrong magnetic order, or give one to a crystal that really has none."], "caution": "Some of these results are doubtful; see the notes after them.", "values": {"formation_energy_eV_per_atom": -3.018, "energy_above_hull_meV_per_atom": 58, "band_gap_eV": 1.32, "gap_is_direct": false, "least_direct_gap_eV": 1.34, "density_g_per_cm3": 6.38, "volume_Å3_per_atom": 13.26, "magnetic_order": "ferromagnetic", "kind_of_order_is_decided_in_this_method": true, "net_moment_μB_per_formula_unit": 5.0, "band_gap_with_spin_orbit_eV": 1.24, "dimensions_of_bonding": 3, "is_polar": false, "nearest_neighbours_Å": {"Mo–O": 2.12, "Np–O": 2.14, "Ca–O": 2.32}, "neighbours": {"Ca": "8 O at 2.32 to 2.91 Å [1 more O at 3.43 Å]", "Np": "6 O (4 at 2.14 and 2 at 2.16 Å) [NpO₆ octahedron, angles 87 to 93°]", "Mo": "6 O (4 at 2.12 and 2 at 2.13 Å) [MoO₆ octahedron, angles 87 to 93°]", "O1": "1 Mo at 2.13 Å, 1 Np at 2.16 Å and 2 Ca at 2.32 and 2.41 Å", "O2": "1 Mo at 2.12 Å, 1 Np at 2.14 Å and 3 Ca (1 at 2.35, 1 at 2.66 and 1 at 2.91 Å)", "O3": "1 Mo at 2.12 Å, 1 Np at 2.14 Å and 3 Ca (1 at 2.36, 1 at 2.65 and 1 at 2.89 Å)"}, "shortest_distances_of_other_pairs_Å": {"Ca–Mo": 3.29, "Ca–Np": 3.29, "Ca–Ca": 3.93}, "lowest_mixture_of_other_formulas": [{"formula": "CaMoO3", "space_group": "P2_1/c", "share_of_atoms": 0.5, "formation_energy_eV_per_atom": -2.637, "structure_is_from": "the Materials Project"}, {"formula": "NpO2", "space_group": "Fm-3m", "share_of_atoms": 0.3, "formation_energy_eV_per_atom": -3.662, "structure_is_from": "the Materials Project"}, {"formula": "CaO", "space_group": "Fm-3m", "share_of_atoms": 0.2, "formation_energy_eV_per_atom": -3.293, "structure_is_from": "the Materials Project"}], "energy_above_that_mixture_meV_per_atom": 58}, "structure": {"cell": {"a": 5.607, "b": 5.847, "c": 9.805, "beta": 124.42}, "sites": [["Ca", "4e", 0.2659, 0.0558, 0.7503], ["Np", "2a", 0, 0, 0], ["Mo", "2d", 0.5, 0, 0.5], ["O", "4e", 0.136, 0.0519, 0.2529], ["O", "4e", 0.2558, 0.6967, 0.0612], ["O", "4e", 0.3685, 0.1991, 0.0609]], "relaxed_in": "r²SCAN+U (U = 1 eV on Np and 2.7 eV on Mo)", "before_relaxation": {"source": "a calculated one from the Alexandria database", "space_group": "P2_1/c", "cell": {"a": 5.677, "b": 5.886, "c": 9.921, "beta": 124.5}, "sites": [["Ca", "4e", 0.2662, 0.0536, 0.7517], ["Np", "2a", 0, 0, 0], ["Mo", "2d", 0.5, 0, 0.5], ["O", "4e", 0.1348, 0.0508, 0.2509], ["O", "4e", 0.2569, 0.6996, 0.0628], ["O", "4e", 0.365, 0.1965, 0.0589]]}}, "notes_on_the_results": {"notes": ["Through its 8 O, Ca shares faces with 1 Np and 1 Mo, edges with 4 Ca, 2 Np and 2 Mo, and corners with 6 Ca, 1 Np and 1 Mo. Through its 6 O, Np shares faces with 2 Ca, edges with 4 Ca, and corners with 2 Ca and 6 Mo. Through its 6 O, Mo shares faces with 2 Ca, edges with 4 Ca, and corners with 2 Ca and 6 Np.", "Occupations of the f and d shells' natural orbitals, out of 1 for each spin, with U = 2.7 eV on Mo and 1 eV on Np: Np, majority 1.00, 0.99, 0.33, 0.31, 0.20, 0.14, 0.12 and minority 0.16 × 2, 0.15, 0.08, 0.07, 0.05, 0.00; Mo, majority 0.96, 0.95 × 2, 0.31 × 2 and minority 0.26 × 2, 0.12, 0.11 × 2. These 5f orbitals are found without spin–orbit coupling, which would mix them, so the real states are combinations of them.", "The electrons with a U may settle in several states, and this is the lowest that a search found in this cell.", "The band gap is indirect, from the zone-boundary point k = (0.5, 0, 0) to a point near k = (0.22, 0.22, 0.27). Both edges of the gap belong to the majority spin. The least direct gap within one spin lies at the zone-boundary point k = (0.5, 0, 0). Here k is in the reciprocal axes of the conventional cell."]}, "run_times": {"relaxation_and_ground_state": ["The learned potential PET-OMat, first guess at the structure, which DFT may not use (20 atoms): 12 s on 4 vCPUs (Intel Xeon).", "r²SCAN+U single point, 9 runs (20 atoms): from 38 s (24 k-points, spin-polarised, light settings) to 87 s (36 k-points, spin-polarised) on 4 vCPUs (Intel Xeon), summing to 8.9 min.", "r²SCAN+U single point, 20 runs (spin-polarised): from 19 s (20 atoms, 36 k-points, light settings) to 3.3 min (40 atoms, 80 k-points) on 16 vCPUs, summing to 20 min.", "r²SCAN+U search for the lowest filling of the orbitals, 2 runs (20 atoms, 12 k-points, spin-polarised, light settings): 32 to 44 s each on 4 vCPUs (Intel Xeon).", "r²SCAN+U relaxation, 3 runs (spin-polarised): from 2.1 min (20 atoms, 36 k-points, 6 steps) to 4.5 min (40 atoms, 18 k-points, 6 steps) on 16 vCPUs (Intel Xeon), summing to 9.1 min.", "r²SCAN+U single point with band energies, 4 runs (20 atoms, spin-polarised): from 27 s (24 k-points, bands at 13 k-points) to 93 s (160 k-points, bands at 97 k-points) on 16 vCPUs (Intel Xeon), summing to 4.3 min.", "r²SCAN+U+SOC single point with band energies (20 atoms, 24 k-points, bands at 13 k-points): 97 s on 16 vCPUs (AMD EPYC).", "Together these used 9.9 vCPU-hours."]}}